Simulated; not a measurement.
{"formula": "Ca3Ga5", "space_group": "Cmcm", "property": "phonon-limited electrical resistivity", "method": {"name": "Harmonic phonons and their coupling to the electrons by linear response in r²SCAN, without spin–orbit coupling, and then the Boltzmann equation, whose result our own script scales to the converged plasma energy", "program": "dft", "known_error": "In our tests it gave 0.35 to 1.6 times the measured resistivities of 37 compounds, and typically 0.85 times."}, "notes": ["The mesh of phonons stands for a supercell 13 Å wide. The electrons' smearing of 0.4 eV, with which the phonons were calculated, can hide a weak charge-density wave. For the sums over the Fermi surface, the phonons and their coupling were interpolated onto a much denser mesh.", "The resistivity that is given without an axis is the inverse of the conductivity's mean over directions, the mean free path is a mean too, and the plasma energy a root mean square.", "In our tests on 20 superconductors, λ in r²SCAN was typically 1.5 times the value inferred from experiment."], "caution": "Some of these results are doubtful; see the notes after them.", "values": {"resistivity_300K_microohm_cm": 34, "resistivity_by_axis_300K_microohm_cm": {"a": 18, "b": 70, "c": 47}, "resistivity_rise_300K_percent_per_K": 0.36, "resistivity_77K_microohm_cm": 5.3, "resistivity_of_8nm_wire_along_best_of_three_axes_300K_microohm_cm": 33, "current_weighted_mean_free_path_300K_nm": 10, "drude_lifetime_300K_fs": 17, "electronic_thermal_conductivity_by_wiedemann_franz_300K_W_per_m_K": 22, "plasma_energy_eV": 2.9, "plasma_energy_by_axis_eV": {"a": 3.9, "b": 2.0, "c": 2.5}, "root_mean_square_fermi_speed_1e6_m_per_s": 0.55, "states_of_both_spins_at_fermi_level_per_eV_per_atom": 0.25, "electron_phonon_coupling_lambda": 0.25, "transport_electron_phonon_coupling": 0.25, "phonon_energy_below_which_half_of_the_transport_coupling_lies_meV": 17, "phonon_energy_below_which_half_of_the_resistivity_at_77K_lies_meV": 15}, "structure": {"cell": {"a": 4.424, "b": 10.715, "c": 14.946}, "sites": [["Ca", "4c", 0, 0.1294, 0.25], ["Ca", "8f", 0, 0.4107, 0.1094], ["Ga", "4c", 0, 0.8353, 0.25], ["Ga", "8f", 0, 0.116, 0.0335], ["Ga", "8f", 0, 0.2922, 0.5996]], "relaxed_in": "r²SCAN", "starting_structure": "a calculated one from the Materials Project"}, "ground_state": {"method": "r²SCAN", "program": "dft", "energy_above_hull_meV_per_atom": 0, "magnetic_order": "none"}, "notes_on_the_results": {"notes": ["In μΩ cm, the resistivity is 1207 times the transport coupling, λ_tr, over the square of the plasma energy in eV, times 0.96 for how fully 300 K excites the phonons, and times 0.98 for the rest: the current favours the states that scatter least, and the bands change within kT of the Fermi level. The rise with temperature and the value at 77 K are by Ziman's formula, which at 77 K lay 10 to 80% above the full Boltzmann equation in our tests.", "The wire is a square one along a, the best of three directions at right angles, whose walls scatter every electron diffusely. Wires in other directions may differ: in our two tests on cubic metals, they gave up to 7% more in NiAl, and about twice as much in ReO₃.", "The mean free path isn't scaled to the converged plasma energy, and its convergence with the mesh for the Fermi surface wasn't checked. With an eighth of the points on the mesh for the Fermi surface, the resistivity comes out 2% lower, and changes by up to 3% along single directions, and the wire's differs by 1%. The full mesh's density of states is within 3% of the converged one. The phonons' own mesh wasn't refined. The phonons were calculated directly at none of the wavevectors that would double the primitive cell, so an instability there could be missed."]}, "run_times": {"this_property": ["r²SCAN single point (16 atoms, 30 k-points): 12 s on 4 vCPUs (Intel Xeon).", "r²SCAN single point (16 atoms, 288 k-points): 10 s on 16 vCPUs (Intel Xeon).", "r²SCAN relaxation (16 atoms, 120 k-points, 2 steps): 5 s on 16 vCPUs (AMD EPYC).", "r²SCAN DFPT electron–phonon coupling with its ground state, Boltzmann resistivity and Eliashberg equations (16 atoms, 243 k-points, 9-point q-mesh, 1,944-point fine k- and q-mesh): 52 min on 60 vCPUs (Intel Xeon).", "Together these used 52 vCPU-hours."]}}